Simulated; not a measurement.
{"formula": "NaCu2TaS4", "space_group": "Ama2", "property": "electric field gradients and quadrupole couplings", "method": {"name": "r²SCAN", "program": "dft", "known_error": "In our tests on 74 crystals, 83 quadrupole couplings of various elements lay typically 10% from the measured ones, and within 25% four times in five, though small ones can be far off."}, "notes": ["The gradients are for atoms at rest. Vzz is the tensor's principal value of largest size. A coupling is the size of eQVzz/h, for the isotope's tabulated quadrupole moment Q (Stone, IAEA, INDC(NDS)-0833, 2021). A site's number counts its element's sites in the structure's order.", "Spin–orbit coupling is left out, which can move the gradients at and beside Ta. In our tests it moved some heavy elements' by next to nothing, and Bi's in Bi₂Se₃ by over half.", "The remaining notes are on the crystal's structure and ground state.", "r²SCAN puts Cu's and Ag's filled d levels too high, so such a compound's gap is typically 0.6 to 1.1 eV too narrow, and can close."], "caution": "Some of these results are doubtful; see the notes after them.", "values": {"sites": {"Na": {"Vzz_1e21_V_per_m2": 0.179, "asymmetry": 0.44, "isotope": "23Na", "quadrupole_coupling_size_MHz": 0.45, "highest_NQR_line_MHz": 0.232}, "Cu1": {"Vzz_1e21_V_per_m2": -1.41, "asymmetry": 0.94, "Vzz_axis": "at 47° to its shortest bond (to S)", "isotope": "63Cu", "quadrupole_coupling_size_MHz": 7.49, "highest_NQR_line_MHz": 4.26}, "Cu2": {"Vzz_1e21_V_per_m2": -1.98, "asymmetry": 0.33, "Vzz_axis": "at 26° to its shortest bond (to S)", "isotope": "63Cu", "quadrupole_coupling_size_MHz": 10.5, "highest_NQR_line_MHz": 5.36}, "Ta": {"Vzz_1e21_V_per_m2": -10.1, "asymmetry": 0.19, "isotope": "181Ta", "quadrupole_coupling_size_MHz": 776, "highest_NQR_line_MHz": 166}, "S1": {"Vzz_1e21_V_per_m2": 4.96, "asymmetry": 0.08, "isotope": "33S", "quadrupole_coupling_size_MHz": 8.33, "highest_NQR_line_MHz": 4.17}, "S2": {"Vzz_1e21_V_per_m2": -2.32, "asymmetry": 0.25, "isotope": "33S", "quadrupole_coupling_size_MHz": 3.89, "highest_NQR_line_MHz": 1.97}, "S3": {"Vzz_1e21_V_per_m2": 4.91, "asymmetry": 0.21, "isotope": "33S", "quadrupole_coupling_size_MHz": 8.24, "highest_NQR_line_MHz": 4.15}}}, "structure": {"cell": {"a": 7.551, "b": 18.39, "c": 5.546}, "sites": [["Na", "4b", 0.25, 0.1716, 0], ["Cu", "4a", 0, 0, 0.0772], ["Cu", "4b", 0.25, 0.3965, 0.0637], ["Ta", "4b", 0.25, 0.3901, 0.5615], ["S", "4b", 0.25, 0.2936, 0.3075], ["S", "4b", 0.25, 0.4955, 0.3285], ["S", "8c", 0.0056, 0.3956, 0.8088]], "relaxed_in": "r²SCAN", "starting_structure": "a guess, made by putting other elements into a known structure and scaling its cell"}, "ground_state": {"method": "r²SCAN", "program": "dft", "energy_above_hull_meV_per_atom": 28, "magnetic_order": "none"}, "notes_on_the_results": {"notes": ["By Löwdin's projections, Cu1's d orbitals hold 9.73 electrons, and dxy + dx²−y² − (dxz + dyz)/2 − dz² is +0.04, with z along the axis of Vzz; Cu2's d orbitals hold 9.73 electrons, and dxy + dx²−y² − (dxz + dyz)/2 − dz² is +0.01, with z along the axis of Vzz. These counts move charge from anions to cations, so they compare only between sites with like neighbours, and to about 0.03 electron. A positive imbalance makes Vzz more positive, but uneven p orbitals, which aren't counted, often outweigh it.", "Where the asymmetry is near 1, Vzz's sign and axis say little.", "The remaining notes are on the crystal's structure and ground state.", "The crystal's relaxation moved far from the starting structure."]}, "run_times": {"this_property": ["r²SCAN single point with electric field gradients (16 atoms, 135 k-points): 84 s on 4 vCPUs (Intel Xeon).", "r²SCAN single point (16 atoms, 135 k-points): 88 s on 4 vCPUs (Intel Xeon).", "Together these used 11 vCPU-minutes."]}}